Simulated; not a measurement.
{"formula": "InAs", "space_group": "F-43m", "property": "the elastic constants, and the bulk, shear and Young's moduli", "method": {"name": "small strains, starting from the crystal as relaxed in r²SCAN+rVV10", "program": "our DFT code", "run_in": "r²SCAN+rVV10", "as_run": ["Our DFT code strained the relaxed crystal, in r²SCAN+rVV10."], "in_general": "The cell is strained slightly along each independent direction, its atoms are relaxed, and the elastic constants are read from the stresses, in the ground state's own method and magnetic order. The moduli are Hill's means for a dense polycrystal at 0 K. They say how a perfect crystal gives at first, and nothing of when it yields or breaks. Our DFT code, VASP or ABINIT gives the forces and stresses, and our own scripts fit the constants to them. Outside our DFT code they also relax the atoms, and they correct VASP's stress for its cutoff."}, "notes": ["Our DFT code strained the relaxed crystal, in r²SCAN+rVV10."], "structure": {"cell": {"a": 6.083}, "sites": [["In", "4a", 0, 0, 0], ["As", "4c", 0.25, 0.25, 0.25]], "relaxed_in": "r²SCAN+rVV10", "starting_structure": "a measured one from the Crystallography Open Database"}, "values": {"bulk_modulus_in_GPa": 60, "shear_modulus_in_GPa": 29, "Young's_modulus_in_GPa": 74}, "notes_on_the_results": {"notes": ["Elastic constants in GPa (atoms relaxed under strains of about 1%): C₁₁ = 84.5, C₁₂ = 47.8, C₄₄ = 38.5.", "A polycrystal, by Hill's mean: bulk modulus 60.0 GPa, shear modulus 28.6 GPa, Young's modulus 74.0 GPa, Poisson's ratio 0.29."]}, "run_times": {"this_calculation": ["Our DFT code, r²SCAN+rVV10 relaxation in a fixed cell for the elastic constants, 2 runs (2 atoms, 19×19×19 k-mesh, 3 steps): 33 to 40 s each on 16 vCPUs (Intel Xeon)."]}}